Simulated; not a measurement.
{"formula": "LaPd2Ga", "space_group": "Pnma", "property": "plasma frequency and Fermi velocity", "method": {"name": "r²SCAN", "program": "Our DFT code and BoltzTraP2 26.3.1", "known_error": "In our tests on 28 metals, its plasma frequencies missed the measured ones by 13% in the median and were mostly too high, most of all in the magnets Fe and FeSn, at 1.7 and 2.6 times the measured."}, "notes": ["BoltzTraP2 interpolated the bands from 1971 irreducible k-points. The sums over the Fermi surface are at 300 K, without spin–orbit coupling. The plasma frequency is Drude's, unscreened. All electrons are taken to have one mean free path λ, which isn't calculated. Correlations that make electrons heavier are left out."], "structure": {"cell": {"a": 7.686, "b": 7.039, "c": 5.871}, "sites": [["La", "4c", 0.0353, 0.25, 0.1542], ["Pd", "8d", 0.1742, 0.053, 0.5882], ["Ga", "4c", 0.3775, 0.25, 0.8452]], "relaxed_in": "r²SCAN", "starting_structure": "a calculated one from the Materials Project"}, "values": {"plasma_frequency_eV": 2.77, "rms_fermi_velocity_1e5_m_per_s": 3.54, "resistivity_times_mean_free_path_1e-16_ohm_m2": 24.4, "lowest_plasma_frequency_eV": 2.56, "highest_plasma_frequency_eV": 3.14, "resistivity_times_mean_free_path_along_best_axis_1e-16_ohm_m2": 19.6, "resistivity_times_mean_free_path_along_worst_axis_1e-16_ohm_m2": 28.4}, "ground_state": {"method": "r²SCAN", "program": "our DFT code", "energy_above_hull_meV_per_atom": 0, "magnetic_order": "none"}, "notes_on_the_results": {"notes": ["The plasma frequency is 3.14 eV along b, 2.57 along a and 2.56 along c, with a root mean square of 2.77. On their own k-mesh, these sums have 0.47 states per eV and atom at the Fermi level.", "The resistivity times λ is 19.6 × 10⁻¹⁶ Ω m² along b, 27.4 along c and 28.4 along a, with a harmonic mean of 24.4.", "The remaining notes are on the crystal's structure and ground state.", "An estimate puts this formula's other structure higher. It rests on a stored DFT result in ABINIT's r²SCAN, shifted by a fit to the scale of our DFT code's r²SCAN. Only the shift depends on a structure that a learned potential relaxed."]}, "run_times": {"this_property": ["Our DFT code, r²SCAN single point with band energies, 11 runs (16 atoms, 160 k-points): from 13 s (bands at 54 k-points) to 1.8 min (bands at 657 k-points) on 16 vCPUs (AMD EPYC), summing to 8.5 min.", "BoltzTraP2, band interpolation and Boltzmann transport, 5 runs (16 atoms, 8 bands): from 2 s (54 irreducible k-points) to 18 s (1,971 irreducible k-points) on 4 vCPUs (AMD EPYC), summing to 32 s.", "Together these used 2.3 vCPU-hours."]}}